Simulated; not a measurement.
{"formula": "C4H6O2S2", "space_group": "P-1", "property": "orbital make-up of the electronic states", "method": {"name": "r²SCAN+rVV10, with Löwdin's projections of the states", "program": "our DFT code", "known_error": "In our tests on 61 crystals, our DFT code and VASP agreed within 0.05 eV on a centre and 1 point on a share nine times in ten, but another choice of orbitals often changes a share by 10 to 60% of itself, and typically moves a centre by 0.1 eV, or by 0.3 for an early metal's d and 0.7 for a metal's p."}, "notes": ["Our DFT code projects the states on free atoms' orbitals, made orthogonal by Löwdin's method, and our own script averages over energy, so counts and shares are approximate.", "A shell's centre is the mean energy of the middle 80% of its filled states, over all its element's atoms, and its marks are the means around their 10% and 90% points. Its count includes its share of the bonds, so a formally empty shell has one too.", "Energies are from the valence-band top, and states are counted down to −12 eV. A shell may have gaps between its marks, so its centre is a mean and needn't be a level. Weight in a distant band can pull a mark far out, and the centre too.", "The shares of the highest filled and the lowest empty state are means over any states that are degenerate with them. Those within 0.3 eV can differ, since a flatter band nearby can outweigh that state.", "The rest of the states lies in shells that aren't named, such as most elements' outer s, or in no orbital, as between the atoms.", "The remaining notes are on the crystal's structure and ground state.", "In a crystal of molecules, the gap in r²SCAN+rVV10 was typically 35 to 45% narrower than by G₀W₀ in our tests."], "caution": "Some of these results are doubtful; see the notes after them.", "values": {"filled_shells": {"C 2p": {"electrons_per_atom": 2.6, "centre_eV": -6.17, "lower_mark_eV": -9.4, "upper_mark_eV": -3.6}, "H 1s": {"electrons_per_atom": 0.6, "centre_eV": -6.44, "lower_mark_eV": -10.2, "upper_mark_eV": -3.4}, "O 2p": {"electrons_per_atom": 4.5, "centre_eV": -5.33, "lower_mark_eV": -9.1, "upper_mark_eV": -2.6}, "S 3p": {"electrons_per_atom": 4.0, "centre_eV": -3.01, "lower_mark_eV": -6.7, "upper_mark_eV": -0.2}}, "shares_within_0.3_eV_of_the_valence_band_top_percent": {"S 3p": 90, "H 1s": 3, "C 2p": 3, "the rest": 3}, "shares_within_0.3_eV_of_the_conduction_band_bottom_percent": {"S 3p": 71, "C 2p": 7, "H 1s": 4, "O 2p": 2, "the rest": 15}, "shares_of_the_highest_filled_state_percent": {"S 3p": 92, "H 1s": 4, "C 2p": 2, "the rest": 2}, "shares_of_the_lowest_empty_state_percent": {"S 3p": 68, "C 2p": 10, "H 1s": 5, "O 2p": 4, "the rest": 13}}, "structure": {"cell": {"a": 5.173, "b": 5.676, "c": 10.468, "alpha": 84.91, "beta": 90.05, "gamma": 71.25}, "sites": [["C", "2i", 0.0518, 0.2211, 0.1156], ["C", "2i", 0.1043, 0.3863, 0.2109], ["C", "2i", 0.1312, 0.3708, 0.786], ["C", "2i", 0.1574, 0.2479, 0.3455], ["H", "2i", 0.0578, 0.2223, 0.7582], ["H", "2i", 0.2245, 0.356, 0.4119], ["H", "2i", 0.2164, 0.9085, 0.0443], ["H", "2i", 0.2432, 0.3144, 0.8776], ["H", "2i", 0.2907, 0.4273, 0.1821], ["H", "2i", 0.3056, 0.0608, 0.3477], ["O", "2i", 0.1614, 0.7258, 0.9489], ["O", "2i", 0.2594, 0.0164, 0.1077], ["S", "2i", 0.1656, 0.7832, 0.6036], ["S", "2i", 0.3718, 0.4075, 0.6621]], "relaxed_in": "r²SCAN+rVV10", "starting_structure": "a measured one from the Crystallography Open Database"}, "ground_state": {"method": "r²SCAN+rVV10", "program": "our DFT code", "energy_above_hull_meV_per_atom": 133, "magnetic_order": "none"}, "notes_on_the_results": {"notes": ["What a shell has below the lowest energy that is counted, as in the 2s bands of N, O and F, is left out, so its count can be short. That limit may run through a band here, so the marks and centres of H 1s may depend on it.", "The remaining notes are on the crystal's structure and ground state.", "Its volume ends 5% smaller than in the measured structure from which it began. The calculation leaves out thermal and zero-point expansion."]}, "run_times": {"this_property": ["Our DFT code, r²SCAN+rVV10 single point with density of states (28 atoms, 75 k-points, 792-point k-mesh for the density of states): 49 s on 16 vCPUs (AMD EPYC)."]}}